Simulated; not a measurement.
{"film": "amorphous In–Ga–Zn oxide (In:Ga:Zn = 3:1:1)", "defect": "an oxygen vacancy", "method": "Plane-wave PAW DFT in VASP 6.6.1, with the potentials In_d, Ga_d_GW, Zn, O and H, at 450 eV, in a periodic amorphous cell of about 72 metal atoms, made self-consistent at the one k-point (¼, ¼, ¼). Each run begins with a rough one in PBEsol, which in a charged cell gives a BRMIX warning, as it starts from neutral atoms. Every run is a single point at a structure that r²SCAN relaxed in our DFT code, in a cell that a learned potential had quenched. A defect's structure is a minimum from a search about one site. It needn't be the lowest there, nor its charge the stable one. The cell has one defect for about 100 O, and a uniform background cancels any charge. Its O are matched to the perfect film's by the least movement, which also names any vacant site, and a distance from the defect is from the nearest of that site and its H. r²SCAN and LAK are meta-GGAs, and HSE06 is a screened hybrid. A hyperfine coupling, as ESR or ENDOR sees it, is between the cell's one unpaired electron and a nucleus, with the atoms at rest, scalar relativity and no spin–orbit coupling. It has an isotropic (Fermi contact) part and a dipolar one, and its principal values include both. The core's polarisation is included for O, and left out for the metals. The nuclear g-factors are 5.586 for ¹H, −0.758 for ¹⁷O, 1.231 for ¹¹⁵In, 1.344 for ⁶⁹Ga and 0.350 for ⁶⁷Zn, from PySCF's table. An atom's spin is that within its own sphere, so the atoms' spins add up to less than one, and H's small sphere holds only about 37% of a neutral H atom's. The spread is the share of the atoms over which the spin lies, by the participation ratio of their spins' sizes. The pattern's standard deviation is that in field of all the ESR lines together, resolved splittings included, from the couplings of all the cell's In, Ga and H, taken as those isotopes, over all directions, at a g of 2 and in a much greater field. It isn't one line's width, and where one nucleus gives most of it, ESR may see separate lines. In, Ga and Zn count as bonded to O within 2.65, 2.35 and 2.5 Å, and to H within 2.45, 2.2 and 2.25, and H to O within 1.3.", "film's_making": "The film is modelled by 8 cubic, periodic and stoichiometric cells of 168 atoms, with no surface and no hydrogen of their own. A learned potential cooled each from a melt, at 10 K/ps from 1,900 to 700 K, at no pressure. r²SCAN relaxed the cells to zero pressure, though a cube keeps a shear stress of about 1 GPa, and aged them: it put a vacancy (neutral, and +2) or a proton at each O, or a hydride beside each metal atom, relaxed, undid that and relaxed again, and kept any form that was over 0.04 eV lower with no O–O or metal–metal bond. A wider search can still find lower ones. A sputtered or ALD film isn't made so, and its structure may differ.", "known_errors": "Such a form is almost never the stable one, and many sites have none. Of about 2,100, 99% lay over the mean of the two neighbouring charges in HSE06, and a neutral H atom by 1.7 to 3.2 eV. In eight small radicals in r²SCAN, each element's largest principal values were on average within 3% of those of PySCF with all electrons. In another, whose spin lies in a p orbital of O, r²SCAN's isotropic part there was 50% too large, and HSE06's 4%. At a Zn with spin in its d shell, the core's term that is left out can exceed the isotropic coupling. In six defects' cells in r²SCAN, four k-points moved the largest isotropic coupling by at most 3%, though in three the gap closed, so a larger cell, which wasn't tried, might not hold the electron so. LAK's and HSE06's values are at r²SCAN's structure, and would differ at their own. No second code has repeated a film.", "lab_check": "Against the largest principal values at ten nuclei, of interstitial Zn in ZnSe, H in CaF₂, muonium in MgO and the radicals ZnH, GaO and InO, HSE06's median miss was 5%, with eight within 30%, which passes our bars of 15% and three quarters. r²SCAN's was 5%, and LAK's 6%. But the only Ga and In among them, in GaO and InO, were 46 and 68% too small in HSE06, 30 and 44% in r²SCAN, and 10 and 12% in LAK. We found no measured coupling of a vacancy, or in a film.", "series": "Hyperfine couplings: oxygen vacancies in amorphous In–Ga–Zn oxide (In:Ga:Zn = 3:1:1)", "cell": {"name": "cell 8, site 123, from a later search", "atoms_with_no_defect": "In42 Ga14 Zn14 O98", "side_Å": 12.97, "film's_density_g/cm³": 6.27}, "charge": "+1", "metals_about_the_vacant_site_in_the_perfect_film": "In4", "atoms_within_4_Å_of_the_defect_or_described_below,_by_their_numbers_in_this_cell,_xyz_in_Å": "the vacant site: 0.00 0.00 0.00; O 127: -0.18 1.43 -1.12; In 25: 1.58 1.46 0.11; In 32: 0.34 -1.68 1.45; In 11: -2.01 1.05 -0.20; In 13: -0.09 -0.52 -2.22; O 124: -1.93 -1.38 -1.60; O 93: 2.93 -0.03 0.30; O 136: 1.87 0.12 -2.35; O 83: -2.88 -0.22 1.12; O 122: 1.05 2.17 2.00; O 133: 0.42 -2.54 -1.89; O 80: 1.91 -0.61 2.79; O 163: -0.57 -3.42 0.42; O 78: -2.19 2.60 1.21; O 94: -1.02 -2.04 2.97; Ga 46: -1.50 -3.24 -1.21; O 129: 2.01 -2.97 1.30; Zn 63: -0.78 2.74 2.57; O 128: -3.24 1.18 -1.81; O 86: 2.32 3.07 -0.93; In 8: 3.55 -0.86 -1.56; O 107: -0.80 1.16 3.72; Ga 44: 0.95 0.67 3.80; In 10: -0.59 -2.41 4.93", "about_this_form": ["In r²SCAN this form's highest filled level lies over the conduction edge or within 0.6 eV of it, so in a larger cell the band may take its electrons."], "electrons": "one more than O²⁻, OH⁻, H⁻ and H₂ need", "spin's_spread": {"r²SCAN": 0.04, "LAK": 0.037, "HSE06": 0.032}, "atom_with_the_most_spin_in_its_sphere": {"r²SCAN": "In 32", "LAK": "In 32", "HSE06": "In 32"}, "nuclei,_which_are_any_H_and_the_atoms_with_the_most_spin_or_contact_density": [{"nucleus": "¹¹⁵In of atom 32", "neighbours": "O at 2.08, 2.12, 2.22 and 2.33 Å; nearest metal Zn at 3.25 Å", "from_the_defect_Å": 2.24, "in_the_perfect_film": "O at 2.06, 2.09, 2.15, 2.19 and 2.32 Å; nearest metal Zn at 3.30 Å", "moved_from_there_Å": 0.11, "spin_in_s,_p_and_d": {"r²SCAN": "0.126 0.090 0.001", "LAK": "0.137 0.100 -0.002", "HSE06": "0.146 0.090 0.004"}, "isotropic_coupling_MHz": {"r²SCAN": 3862, "LAK": 3981, "HSE06": 4110}, "principal_values_MHz": {"r²SCAN": [3770, 3774, 4040], "LAK": [3881, 3886, 4176], "HSE06": [4013, 4017, 4300]}}, {"nucleus": "¹⁷O of atom 163", "neighbours_(and_how_many_O_each_metal_has)": "Ga at 1.88 Å (5 O), Zn at 1.98 Å (4 O), In at 2.22 Å (4 O), In at 2.49 Å (6 O)", "from_the_defect_Å": 3.49, "in_the_perfect_film": "Ga at 1.86 Å (4 O), Zn at 2.00 Å (4 O), In at 2.19 Å (5 O)", "moved_from_there_Å": 0.16, "spin_in_s,_p_and_d": {"r²SCAN": "0.004 0.039 0.000", "LAK": "0.004 0.040 0.000", "HSE06": "0.004 0.038 0.000"}, "isotropic_coupling_MHz": {"r²SCAN": -32.5, "LAK": -33.9, "HSE06": -33.9}, "principal_values_MHz": {"r²SCAN": [-24.8, -24.8, -47.8], "LAK": [-26.3, -26.5, -48.9], "HSE06": [-26.1, -26.3, -49.2]}}, {"nucleus": "¹⁷O of atom 80", "neighbours_(and_how_many_O_each_metal_has)": "Ga at 1.89 Å (5 O), Ga at 1.93 Å (5 O), In at 2.33 Å (4 O), In at 2.35 Å (6 O)", "from_the_defect_Å": 3.44, "in_the_perfect_film": "Ga at 1.89 Å (5 O), Ga at 1.95 Å (5 O), In at 2.32 Å (5 O), In at 2.44 Å (6 O)", "moved_from_there_Å": 0.1, "spin_in_s,_p_and_d": {"r²SCAN": "0.004 0.033 0.000", "LAK": "0.004 0.035 0.000", "HSE06": "0.005 0.032 0.000"}, "isotropic_coupling_MHz": {"r²SCAN": -37.1, "LAK": -38.2, "HSE06": -39.5}, "principal_values_MHz": {"r²SCAN": [-30.4, -30.5, -50.4], "LAK": [-31.4, -31.7, -51.6], "HSE06": [-32.8, -32.9, -52.9]}}, {"nucleus": "¹¹⁵In of atom 25", "neighbours": "O at 2.02, 2.05, 2.09 and 2.14 Å; nearest metal In at 3.14 Å", "from_the_defect_Å": 2.15, "in_the_perfect_film": "O at 2.03, 2.03, 2.13, 2.13 and 2.59 Å; nearest metal Ga at 3.26 Å", "moved_from_there_Å": 0.08, "spin_in_s,_p_and_d": {"r²SCAN": "0.003 0.001 0.003", "LAK": "0.002 0.000 0.003", "HSE06": "0.004 0.002 0.003"}, "isotropic_coupling_MHz": {"r²SCAN": 107, "LAK": 59, "HSE06": 108}, "principal_values_MHz": {"r²SCAN": [101, 101, 118], "LAK": [53, 53, 70], "HSE06": [101, 102, 121]}}, {"nucleus": "¹¹⁵In of atom 13", "neighbours": "O at 2.06, 2.10, 2.11, 2.12 and 2.24 Å; nearest metal In at 3.19 Å", "from_the_defect_Å": 2.28, "in_the_perfect_film": "O at 2.08, 2.10, 2.11, 2.15, 2.25 and 2.59 Å; nearest metal In at 3.06 Å", "moved_from_there_Å": 0.05, "spin_in_s,_p_and_d": {"r²SCAN": "0.003 0.001 0.002", "LAK": "0.002 0.000 0.002", "HSE06": "0.003 0.001 0.002"}, "isotropic_coupling_MHz": {"r²SCAN": 79.3, "LAK": 50.6, "HSE06": 79.8}, "principal_values_MHz": {"r²SCAN": [75.6, 76.8, 85.3], "LAK": [46.7, 48.1, 56.9], "HSE06": [75.5, 76.5, 87.4]}}, {"nucleus": "¹¹⁵In of atom 10", "neighbours": "O at 2.05, 2.11, 2.14, 2.15 and 2.38 Å; nearest metal In at 3.25 Å", "from_the_defect_Å": 5.52, "in_the_perfect_film": "O at 2.05, 2.12, 2.13, 2.13 and 2.41 Å; nearest metal In at 3.28 Å", "moved_from_there_Å": 0.02, "spin_in_s,_p_and_d": {"r²SCAN": "0.003 0.001 0.000", "LAK": "0.002 0.002 0.000", "HSE06": "0.003 0.002 0.000"}, "isotropic_coupling_MHz": {"r²SCAN": 83.0, "LAK": 66.4, "HSE06": 78.4}, "principal_values_MHz": {"r²SCAN": [81.0, 81.1, 86.9], "LAK": [64.2, 64.4, 70.5], "HSE06": [76.2, 76.4, 82.5]}}], "ESR_pattern's_standard_deviation_mT": {"whole": {"r²SCAN": 397.0, "LAK": 409.0, "HSE06": 422.4}, "without_the_nucleus_that_adds_most": {"r²SCAN": 20.6, "LAK": 14.0, "HSE06": 18.8}}, "run_times": ["r²SCAN single point with spin, and hyperfine couplings, in VASP (167 atoms): 2,701 s on 16 vCPUs (AMD EPYC).", "LAK single point with spin, and hyperfine couplings, in VASP (167 atoms): 2,201 s on 16 vCPUs (AMD EPYC).", "HSE06 single point with spin, and hyperfine couplings, in VASP (167 atoms): 5,745 s on 32 vCPUs (AMD EPYC)."]}